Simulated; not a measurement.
{"material": "amorphous SiO₂/largely crystalline HfO₂ with an oxide layer of 50% Al and 50% Ca, at 3.6×10¹⁴ cations/cm²", "family": "thinner and thicker dipole layers between amorphous silica and largely crystalline hafnia", "design": {"dopant": "Al", "codopant": "Ca", "share": 50, "cations": 4}, "added_cations_1e14_per_cm2": {"Al": 1.81, "Ca": 1.81}, "method": "Learned potentials made this structure. NEP89 quenched the two films, and PET-MAD relaxed them, and then, with every mass set to 25 u, melted the middle of the stack at 5000 K, held it at 3200 K for 4.5 ps, cooled it to 1400 K in 9 ps and then to 100 K, and relaxed it. r²SCAN at 500 eV (PAW, Γ point, dipole correction) then relaxed it for up to 12 steps, towards 0.12 eV/Å. Atoms tagged 0 stayed where the potentials put them, and those tagged 2 moved as one body. The undoped stacks' and crystalline oxides' values were calculated beforehand in the DFT code, with the same PAW files. A threshold shift is the vacuum step of a blank, which is the same stack with a layer of HfO₂, less this stack's. The blank's layer has as many cations as this one. What HSE06 adds to the blank is taken from a blank with eight. No cell was tested for whether bonds still join the silica to the hafnia.", "check_against_measurements": "At this dose the method failed its check. With La, Al and Y, mean shifts from the blank were 0.165 V off, where predicting no shift gives 0.166, though the three came out in the measured order. From the stack with no layer, which wasn't the check's zero, they were 0.05 V off. The measured values were interpolated or scaled from other doses, and the other elements and quantities are unchecked at this one. Measured with Al alone, in other stacks: +40 mV for each 10¹⁴/cm² (Suarez-Segovia et al., IEEE Electron Device Letters), and +0.12 V for 0.56 nm of its oxide (Zheng et al., IEEE Transactions on Electron Devices, 2022). No measured shift was compared for Ca.", "limits": "There is no silicon channel, gate metal or fixed charge, and the layer was put at the interface by hand. The potentials have no explicit long-range electrostatics. PET-MAD's energies favour large dipoles more than r²SCAN's do, so it probably exaggerates differences between layers. The slab's free faces can set its gap. The melt's height is fixed by an assumed volume for each oxide, which the added thickness mostly repeats.", "note": "This is one small glass. Its step scatters from glass to glass by 0.6 to 1.2 V, depending on the layer, so only the mean of many is a prediction. A state's shares are as the DFT code divides it among the atoms, and another division would give other shares.", "zero_of_the_shifts": "The blank only adds HfO₂ to HfO₂, which should shift nothing, yet its vacuum step lies 0.21 ± 0.05 V from that of the stack with no layer, for an unknown cause. So the zero of these shifts is unsure by about that much, and those from the blank were mostly more negative than the measured ones.", "threshold_shift_of_all_cells_V": {"mean": -0.305, "standard_error": 0.076, "cells": 128, "mean_from_the_stack_with_no_layer": -0.091}, "r2SCAN": {"vacuum_step_hafnia_less_silica_eV": -1.876, "slab_gap_eV": 4.103, "highest_filled_state_shares": {"Si": 0.03, "O": 0.95, "Hf": 0.01, "Al": 0.01, "Ca": 0.0}, "lowest_empty_state_shares": {"Si": 0.0, "O": 0.39, "Hf": 0.61, "Al": 0.0, "Ca": 0.0}, "threshold_shift_V": 0.013, "largest_force_left_eV_per_angstrom": 0.117, "dopants": {"Al": {"effective_coordination_number": 3.94, "oxygen_bond_angstrom": 1.755, "share_of_its_oxygens_on_Si": 0.88, "share_of_its_oxygens_on_Hf": 0.25}, "Ca": {"effective_coordination_number": 5.53, "oxygen_bond_angstrom": 2.424, "share_of_its_oxygens_on_Si": 0.54, "share_of_its_oxygens_on_Hf": 0.69}}, "Si_O_Si_bridges": 40, "oxygens_on_one_Si": 16, "O_O_bonds": 0}, "structure_from_the_learned_potentials": {"cell_angstrom": [10.5, 10.5, 27.0], "elements": "Si O Si O O O O O O Si O O O O Si Si O Si O Si O O O O Si O Si Si O O Si O O Si Si Si O O O Si O Si O O O Si Si Si Si O O O O O O O O O O O Si Si O O Si O O Si O O O O Hf O O O O O O O O O O O Hf Hf Hf O Hf O O O O O Hf Hf O O Hf O Hf O O O Hf O O O O Hf Hf O O Hf O O O O Hf Hf O O Hf Hf O O Hf O O Hf O O O Hf Hf O O O Hf O Hf O Hf O Al O Ca O Al O Ca O O", "tags": "111010101100101011100001100001100000100110101101111001101110001000011100111121222112111212221112212122221211222122212111211211122111122112212222111111111", "positions_angstrom": [[3.829, 9.425, 10.952], [0.146, 0.818, 10.046], [5.06, 8.093, 13.315], [9.895, 1.526, 5.938], [8.768, 1.739, 11.538], [2.95, 8.216, 5.216], [6.294, 8.68, 12.454], [3.954, 6.67, 8.641], [0.47, 1.659, 12.734], [10.215, 0.898, 11.605], [7.539, 0.433, 5.17], [5.524, 9.154, 5.141], [0.982, 7.31, 11.697], [8.316, 4.594, 7.582], [9.48, 7.226, 14.986], [4.426, 3.384, 8.464], [3.61, 0.529, 11.126], [7.262, 4.308, 8.777], [2.019, 2.496, 10.169], [0.412, 2.685, 6.481], [1.203, 8.597, 7.127], [1.874, 0.763, 8.105], [1.94, 2.366, 6.065], [7.609, 5.53, 9.765], [8.539, 5.872, 11.059], [10.326, 4.081, 5.916], [7.068, 9.426, 5.611], [8.041, 10.284, 8.211], [0.317, 2.795, 8.11], [5.112, 8.923, 9.973], [3.375, 2.15, 11.015], [9.375, 7.399, 7.161], [2.1, 6.208, 6.71], [9.219, 7.242, 5.544], [4.06, 9.236, 5.871], [2.875, 1.327, 6.915], [7.381, 2.923, 9.663], [3.12, 4.274, 8.135], [8.546, 5.795, 5.219], [2.537, 4.027, 13.315], [3.651, 4.427, 14.447], [1.636, 7.568, 5.937], [7.847, 5.089, 12.289], [5.764, 4.244, 8.111], [4.499, 2.873, 10.037], [7.446, 1.594, 10.54], [8.265, 1.59, 6.047], [4.051, 8.283, 8.88], [1.139, 5.86, 11.044], [3.228, 2.764, 12.504], [7.724, 0.102, 9.777], [0.289, 7.352, 5.011], [3.415, 0.221, 5.872], [10.08, 5.172, 11.047], [2.785, 8.846, 9.794], [9.588, 9.929, 7.875], [0.308, 6.49, 14.509], [6.43, 1.05, 11.658], [2.078, 4.974, 12.044], [7.849, 1.303, 7.625], [10.303, 8.498, 7.925], [2.657, 5.803, 8.185], [1.63, 5.841, 9.471], [7.112, 9.356, 7.243], [8.732, 4.411, 6.038], [4.313, 8.902, 7.422], [8.168, 8.371, 5.01], [1.071, 1.745, 9.113], [9.721, 9.826, 11.901], [10.442, 8.158, 9.435], [4.19, 2.051, 7.561], [7.878, 3.098, 5.545], [4.131, 9.841, 16.275], [6.032, 0.4, 16.371], [0.689, 6.107, 18.194], [4.877, 8.893, 14.723], [0.744, 4.303, 21.989], [2.183, 3.78, 16.941], [4.245, 4.304, 21.989], [0.744, 9.553, 21.99], [9.496, 1.894, 19.98], [4.228, 0.694, 18.36], [9.818, 3.753, 16.788], [7.745, 9.552, 21.989], [7.891, 10.035, 16.156], [4.009, 4.811, 16.363], [5.973, 7.128, 17.901], [4.246, 9.552, 21.989], [2.407, 7.49, 17.805], [5.996, 9.87, 20.17], [5.993, 1.896, 19.98], [9.496, 9.869, 20.169], [2.455, 8.788, 16.279], [0.65, 8.681, 18.104], [0.792, 5.042, 15.988], [2.494, 8.402, 21.56], [4.242, 7.112, 21.927], [3.802, 8.582, 12.344], [9.496, 3.152, 21.562], [2.499, 6.185, 16.262], [4.246, 5.737, 20.459], [7.747, 4.303, 21.99], [7.748, 7.111, 21.93], [4.246, 1.862, 21.937], [9.576, 7.537, 17.955], [2.495, 4.621, 20.171], [2.81, 0.913, 16.148], [5.46, 6.545, 13.554], [9.496, 4.616, 20.167], [5.996, 3.152, 21.563], [9.496, 8.401, 21.561], [7.813, 0.652, 18.334], [0.745, 7.11, 21.934], [4.247, 0.49, 20.464], [2.489, 7.148, 19.976], [4.165, 5.969, 18.32], [0.746, 1.862, 21.935], [7.777, 10.325, 14.229], [7.863, 4.736, 16.645], [7.588, 10.017, 12.368], [2.497, 1.9, 19.982], [1.154, 3.943, 14.258], [9.402, 2.048, 17.831], [2.495, 3.154, 21.564], [0.788, 1.246, 18.174], [7.591, 8.404, 17.453], [2.677, 2.037, 17.751], [5.996, 4.62, 20.172], [5.996, 7.145, 19.978], [5.991, 1.723, 17.884], [7.76, 5.98, 18.391], [9.319, 6.227, 16.362], [9.616, 8.652, 15.8], [7.746, 0.487, 20.462], [0.745, 5.739, 20.46], [9.346, 0.875, 16.258], [5.949, 5.689, 16.462], [7.745, 1.861, 21.932], [0.747, 0.489, 20.463], [4.486, 8.473, 17.747], [7.748, 5.736, 20.46], [9.498, 7.145, 19.978], [5.995, 8.402, 21.56], [2.496, 9.873, 20.172], [7.076, 5.846, 13.683], [4.615, 3.089, 17.322], [0.813, 10.209, 16.177], [7.645, 4.499, 14.736], [10.184, 8.264, 11.103], [8.118, 7.202, 14.186], [9.656, 3.561, 13.026], [7.496, 3.084, 17.674], [8.642, 7.454, 11.305]]}, "structure_after_r2SCAN": {"cell_angstrom": [10.5, 10.5, 27.0], "elements": "Si O Si O O O O O O Si O O O O Si Si O Si O Si O O O O Si O Si Si O O Si O O Si Si Si O O O Si O Si O O O Si Si Si Si O O O O O O O O O O O Si Si O O Si O O Si O O O O Hf O O O O O O O O O O O Hf Hf Hf O Hf O O O O O Hf Hf O O Hf O Hf O O O Hf O O O O Hf Hf O O Hf O O O O Hf Hf O O Hf Hf O O Hf O O Hf O O O Hf Hf O O O Hf O Hf O Hf O Al O Ca O Al O Ca O O", "tags": "111010101100101011100001100001100000100110101101111001101110001000011100111121222112111212221112212122221211222122212111211211122111122112212222111111111", "positions_angstrom": [[3.748, 9.432, 10.908], [0.142, 0.85, 10.071], [4.901, 7.995, 13.219], [9.895, 1.526, 5.938], [8.763, 1.833, 11.488], [2.95, 8.216, 5.216], [6.131, 8.456, 12.294], [3.954, 6.67, 8.641], [0.379, 1.608, 12.817], [10.154, 0.919, 11.623], [7.539, 0.433, 5.17], [5.524, 9.154, 5.141], [0.993, 7.326, 11.681], [8.316, 4.594, 7.582], [9.212, 7.106, 14.742], [4.426, 3.384, 8.464], [3.554, 0.528, 11.066], [7.253, 4.336, 8.769], [2.017, 2.524, 10.127], [0.412, 2.685, 6.481], [1.203, 8.597, 7.127], [1.874, 0.763, 8.105], [1.94, 2.366, 6.065], [7.555, 5.62, 9.706], [8.458, 5.976, 11.008], [10.326, 4.081, 5.916], [7.068, 9.426, 5.611], [8.041, 10.284, 8.211], [0.317, 2.795, 8.11], [5.062, 8.941, 9.966], [3.354, 2.146, 10.965], [9.375, 7.399, 7.161], [2.1, 6.208, 6.71], [9.219, 7.242, 5.544], [4.06, 9.236, 5.871], [2.875, 1.327, 6.915], [7.36, 2.955, 9.669], [3.12, 4.274, 8.135], [8.546, 5.795, 5.219], [2.445, 3.975, 13.221], [3.556, 4.407, 14.323], [1.636, 7.568, 5.937], [7.747, 5.178, 12.202], [5.764, 4.244, 8.111], [4.502, 2.878, 10.035], [7.436, 1.618, 10.546], [8.265, 1.59, 6.047], [4.025, 8.28, 8.862], [1.084, 5.88, 10.994], [3.177, 2.718, 12.46], [7.764, 0.084, 9.782], [0.289, 7.352, 5.011], [3.415, 0.221, 5.872], [9.989, 5.294, 10.978], [2.734, 8.833, 9.743], [9.588, 9.929, 7.875], [-0.141, 6.18, 14.113], [6.402, 0.935, 11.558], [1.982, 4.919, 11.954], [7.849, 1.303, 7.625], [10.303, 8.498, 7.925], [2.657, 5.803, 8.185], [1.603, 5.859, 9.439], [7.112, 9.356, 7.243], [8.732, 4.411, 6.038], [4.313, 8.902, 7.422], [8.168, 8.371, 5.01], [1.059, 1.744, 9.106], [9.706, 9.833, 11.84], [10.404, 8.118, 9.429], [4.19, 2.051, 7.561], [7.878, 3.098, 5.545], [3.979, 9.876, 16.057], [5.893, 0.432, 16.059], [0.504, 6.139, 17.959], [4.883, 8.775, 14.651], [0.551, 4.364, 21.714], [1.999, 3.816, 16.795], [4.053, 4.364, 21.714], [0.552, 9.613, 21.715], [9.304, 1.954, 19.705], [4.054, 0.69, 18.066], [9.622, 3.696, 16.508], [7.553, 9.612, 21.714], [7.677, 9.959, 15.721], [3.835, 4.836, 16.218], [5.807, 7.186, 17.623], [4.054, 9.612, 21.715], [2.228, 7.543, 17.518], [5.804, 9.93, 19.895], [5.801, 1.956, 19.705], [9.304, 9.929, 19.894], [2.307, 8.832, 15.969], [0.485, 8.713, 17.787], [0.608, 5.01, 15.808], [2.302, 8.462, 21.286], [4.05, 7.172, 21.652], [3.654, 8.624, 12.316], [9.304, 3.213, 21.287], [2.271, 6.21, 15.996], [4.053, 5.797, 20.184], [7.555, 4.363, 21.715], [7.555, 7.171, 21.655], [4.054, 1.922, 21.662], [9.415, 7.59, 17.69], [2.303, 4.681, 19.896], [2.648, 0.945, 15.861], [5.163, 6.411, 13.384], [9.304, 4.677, 19.892], [5.803, 3.212, 21.288], [9.304, 8.461, 21.286], [7.613, 0.676, 18.102], [0.553, 7.171, 21.659], [4.054, 0.55, 20.189], [2.297, 7.208, 19.701], [3.971, 6.023, 18.054], [0.554, 1.922, 21.661], [7.693, 10.13, 13.812], [7.685, 4.73, 16.437], [7.484, 9.688, 11.962], [2.305, 1.96, 19.707], [1.077, 3.868, 14.153], [9.202, 1.981, 17.539], [2.303, 3.214, 21.29], [0.595, 1.24, 17.89], [7.42, 8.419, 17.134], [2.489, 2.03, 17.482], [5.804, 4.68, 19.897], [5.804, 7.205, 19.703], [5.828, 1.726, 17.606], [7.554, 6.023, 18.131], [9.185, 6.199, 16.18], [9.497, 8.563, 15.447], [7.554, 0.547, 20.188], [0.553, 5.799, 20.185], [9.11, 0.791, 15.966], [5.775, 5.708, 16.235], [7.553, 1.921, 21.657], [0.555, 0.55, 20.188], [4.278, 8.512, 17.53], [7.555, 5.796, 20.186], [9.306, 7.205, 19.703], [5.803, 8.462, 21.285], [2.304, 9.933, 19.898], [6.781, 5.735, 13.568], [4.427, 3.095, 17.103], [0.654, 10.254, 15.659], [7.39, 4.369, 14.56], [10.22, 8.302, 11.089], [7.727, 7.114, 14.186], [9.532, 3.644, 12.992], [7.323, 3.093, 17.457], [8.581, 7.588, 11.294]]}, "run_times": ["melt and quench of 2 cells with the learned potential PET-MAD, 64 runs (153 atoms): 3,004 to 7,152 s each on 4 vCPUs (AMD EPYC).", "r²SCAN relaxation, 128 runs (153 atoms): 80 to 699 s each on 16 vCPUs (AMD EPYC, Intel Xeon).", "HSE06 single point, 4 runs (153 atoms): 375 to 753 s each on 16 vCPUs (AMD EPYC, Intel Xeon)."]}